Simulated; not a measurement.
{"title": "On β-ZrF₄(100), one Zr atom takes 1 CO", "sort": "ligand addition", "process": "A model of a step in thermal atomic layer etching. Materials and reagents are varied systematically, so this pair needn't be a known or workable etch.", "surface": "β-ZrF₄(100). The reacting atom is one of the top Zr atoms, chosen for its low coordination. It starts with 6 F as neighbours, of which 1 F is terminal.", "notation": "Each energy is that of its equation's right side less the left, so it's negative where energy is released. What isn't in square brackets is a gas.", "series": [{"series": "On fluorides and fluorinated surfaces, a metal atom takes 1 CO", "what_changes": "the surface", "here": "β-ZrF₄(100)"}, {"series": "On surfaces of ZrF₄, a metal atom takes 1 CO", "what_changes": "the face or the site", "here": "β-ZrF₄(100)"}, {"series": "On β-ZrF₄(100), one Zr atom takes 1 of a neutral base", "what_changes": "the ligand", "here": "CO"}, {"series": "On β-ZrF₄(100), one Zr atom takes one CO after another", "what_changes": "their number", "here": 1}], "method": {"slab": "The slab was cut from the crystal, at r²SCAN+rVV10's lattice, as a stoichiometric and nonpolar one whose ending the learned potential PET-MAD chose. Both its sides were relaxed in r²SCAN+rVV10 before its lowest atoms were held. For this record DFT relaxed all but the 54 held atoms of the slab's 160 (Zr₃₂F₁₂₈), in a periodic cell of 12.59 by 12.59 Å at 75° (1.54 nm²) that is 32.5 Å high.", "dft": "Plane-wave PAW DFT in our DFT code, with a cutoff of 570 eV (around which the plane waves fade out), the Γ point alone, Gaussian smearing of 0.02 eV and a dipole correction. Each gas is one molecule in a box, at the same cutoff. Structures were converged on r²SCAN+rVV10's own forces, to 0.03 eV/Å unless a doubt says otherwise, by our optimiser, in which a learned potential only chooses the next point. Each energy is then a single point with a search for lower electronic states, magnetic ones included. The values in HSE06-D3(BJ), rev-vdW-DF2, RPBE and ωB97M-V are such single points on r²SCAN+rVV10's structures, and not those methods' own minima or saddles. RPBE has no dispersion term, so can put a state that dispersion binds, as it does a large adsorbed molecule, far too high.", "search": "Each changed surface was searched with the potential PET-MAD-S 1.6, learned from r²SCAN without spin, with D3(BJ) added, in 144 to 480 relaxations from random starts, short hot dynamics, ligands placed anew and hops of anions. Only forms in which every ligand is whole and bonded to the reacting atom, and no other metal atom has moved by over 1.6 Å, were counted. Those counts include a deeper search, from new starts and with more moves of anions, for the surface without its Zr atom and 4 F. The vacancy was also searched without the limit on moves, which gained 0.1 eV at most. Molecules' shapes and spins were searched with the learned potential OrbMol-v2. DFT relaxed the lowest one or few of each, and its own lowest is given. A lower form may exist.", "crystal": "The bulk crystal is ZrF₄ in the space group C2/c, relaxed in r²SCAN+rVV10, with a 3×3×4 mesh of k-points."}, "known_errors": ["This sort of step hasn't been checked against measurements on surfaces.", "A search with twice the effort and another seed led DFT to a form of one of the changed surfaces over 0.1 eV lower in 11 of 46 repeated cases (by up to 1.33 eV). Those repeats were made without any deeper search. On halides, slabs with 1.5 to 2.1 times the atoms changed 12 cases' energies by 0.076 eV on average (2.1% of their mean size), and by at most 0.22. VASP, on the same structures and where it found the same total moments, changed 26 cases' energies by 0.035 eV on average (1.3% of their mean size), and by at most 0.18. A finer k-mesh changed 24 cases' energies by 0.007 eV on average (0.2% of their mean size), and by at most 0.08.", "With two or more ligands on the atom, one search alone can miss a far lower form. ", "Molecules and crystals passed our check of the changes between like cases, against measured or tabulated enthalpies, which include the vibrations that these energies lack. r²SCAN+rVV10's mean errors, with their shares of the enthalpies' mean size, were 0.17 eV (5%) for 19 sublimations of halides, 0.10 eV (9%) for 13 gaseous dimers and adducts, 0.31 eV (33%) for 9 gas reactions that each exchange two to four F for Cl (half of it from InF₃ alone) and 0.33 eV (35%) for 4 reactions that form gaseous acetylacetonates. In the first two groups its values mostly lie above the enthalpies. On r²SCAN+rVV10's structures the four shares were 4, 8, 50 and 52% in HSE06-D3(BJ); 11, 10, 39 and 46% in rev-vdW-DF2; 43, 42, 41 and 53% in RPBE; 4, 5, 35 and 24% in ωB97M-V.", "Energies are electronic ones, extrapolated to no smearing, with no zero-point, thermal or entropy terms and no spin–orbit coupling. They hold for this slab and coverage, and the slab's size wasn't varied for this case.", "These are differences between minima. No barrier was calculated, nor any decomposition of the ligands, and each gas is the one written molecule, though some would condense or form larger ones."], "values": [{"quantity": "energy to take up the last ligand", "definition": "[the starting surface] + CO → [the surface with 1 CO on its Zr atom]", "eV": {"r²SCAN+rVV10": -0.49, "HSE06-D3(BJ)": -0.41, "rev-vdW-DF2": -0.35, "RPBE": 0.14, "ωB97M-V": -0.44}, "agreement": "The 4 methods with dispersion agree on the sign, and span 0.14 eV, or 29% of r²SCAN+rVV10's value. RPBE, without dispersion, has the opposite sign to r²SCAN+rVV10."}, {"quantity": "energy for the atom to leave with its ligands", "definition": "[the surface with 1 CO on its Zr atom] → [the surface without its Zr atom and 4 F] + ZrF₄(CO)", "eV": {"r²SCAN+rVV10": 3.6, "HSE06-D3(BJ)": 3.22, "rev-vdW-DF2": 2.65, "RPBE": 0.4, "ωB97M-V": 3.63}, "agreement": "The 4 methods with dispersion agree on the sign, and span 0.98 eV, or 27% of r²SCAN+rVV10's value. RPBE, without dispersion, has the same sign as r²SCAN+rVV10."}, {"quantity": "energy for the atom to leave as its plain halide", "definition": "[the starting surface] → [the surface without its Zr atom and 4 F] + ZrF₄", "eV": {"r²SCAN+rVV10": 3.45, "HSE06-D3(BJ)": 3.1, "rev-vdW-DF2": 2.56, "RPBE": 0.65, "ωB97M-V": 3.49}, "agreement": "The 4 methods with dispersion agree on the sign, and span 0.93 eV, or 27% of r²SCAN+rVV10's value. RPBE, without dispersion, has the same sign as r²SCAN+rVV10."}, {"quantity": "energy of the whole removal from this site", "definition": "[the starting surface] + CO → [the surface without its Zr atom and 4 F] + ZrF₄(CO)", "eV": {"r²SCAN+rVV10": 3.11, "HSE06-D3(BJ)": 2.8, "rev-vdW-DF2": 2.29, "RPBE": 0.55, "ωB97M-V": 3.19}, "agreement": "The 4 methods with dispersion agree on the sign, and span 0.90 eV, or 29% of r²SCAN+rVV10's value. RPBE, without dispersion, has the same sign as r²SCAN+rVV10."}, {"quantity": "energy of the whole removal from the bulk crystal", "definition": "[one Zr atom's share of the bulk crystal] + CO → ZrF₄(CO)", "eV": {"r²SCAN+rVV10": 2.25, "HSE06-D3(BJ)": 1.99, "rev-vdW-DF2": 1.62, "RPBE": 0.27, "ωB97M-V": 2.32}, "agreement": "The 4 methods with dispersion agree on the sign, and span 0.70 eV, or 31% of r²SCAN+rVV10's value. RPBE, without dispersion, has the same sign as r²SCAN+rVV10."}], "states": {"about": "All of these are r²SCAN+rVV10's, unless a key names another method. An atom's number is its place in the cell, and a bonded neighbour is any atom within about 1.3 times the sum of the covalent radii. A slab's gap and edges are those of the whole thin slab at its k-points, surface states and underside included, so they aren't the material's own. Where a molecule has no bound empty level, its LUMO is a state of its box. The dipole is the whole cell's, and is positive where its positive end is on top. Numbers differ from state to state. Positions are those of the reacting atom, its ligands and their bonded neighbours, or of the atoms around a vacancy, with the vacuum along +z.", "each": [{"state": "the starting surface", "formula": "Zr₃₂F₁₂₈", "bonded_neighbours_Å": {"Zr25": "F143 1.87, F133 2.02, F110 2.03, F119 2.04, F124 2.05, F116 2.12"}, "bonds_that_tie_it_to_the_surface_Å": {"Zr25": [2.02, 2.03, 2.04, 2.05, 2.12]}, "bader_charges_e": {"Zr25": 2.88}, "gap_eV": {"r²SCAN+rVV10": 5.56, "HSE06-D3(BJ)": 7.06}, "band_edges_from_the_vacuum_eV": {"r²SCAN+rVV10": {"highest_filled": -10.82, "lowest_empty": -5.26}, "HSE06-D3(BJ)": {"highest_filled": -11.98, "lowest_empty": -4.92}}, "dipole_e_Å": 0.01, "positions_Å": "Zr25 15.18 11.83 17.91; F110 17.09 11.22 18.23; F116 15.98 12.85 16.23; F119 13.26 11.81 17.20; F124 15.23 10.32 16.52; F133 14.82 13.74 18.44; F143 14.66 11.03 19.52"}, {"state": "the surface with 1 CO on its Zr atom", "formula": "Zr₃₂COF₁₂₈", "other_starts_relaxed_by_dft_lie_higher_by_eV": [0.0], "bonded_neighbours_Å": {"Zr25": "F124 1.88, F133 2.05, F119 2.05, F110 2.07, F143 2.08, F116 2.09, C161 2.61"}, "bonds_that_tie_it_to_the_surface_Å": {"Zr25": [2.05, 2.05, 2.07, 2.08, 2.09]}, "ligands'_bonds_to_metal_atoms_Å": ["CO: C161–Zr25 2.61"], "rise_from_its_starting_place_Å": 0.01, "bader_charges_e": {"Zr25": 2.87, "C161": 1.19, "sum over the ligands": 0.06}, "gap_eV": {"r²SCAN+rVV10": 5.52, "HSE06-D3(BJ)": 7.03}, "band_edges_from_the_vacuum_eV": {"r²SCAN+rVV10": {"highest_filled": -10.59, "lowest_empty": -5.07}, "HSE06-D3(BJ)": {"highest_filled": -11.76, "lowest_empty": -4.73}}, "dipole_e_Å": 0.17, "positions_Å": "Zr25 15.18 11.87 17.92; F110 17.05 11.03 18.22; F116 16.04 12.88 16.30; F119 13.26 11.60 17.22; F124 14.71 11.21 19.61; F133 14.29 13.71 18.16; F143 15.27 10.35 16.51; C161 16.68 13.43 19.37; O162 17.29 14.07 20.06"}, {"state": "CO", "formula": "CO", "bader_charges_e": {"C1": 1.21}}, {"state": "the surface without its Zr atom and 4 F", "formula": "Zr₃₁F₁₂₄", "other_starts_relaxed_by_dft_lie_higher_by_eV": [0.0, 0.06, 0.11, 0.2], "bonded_neighbours_Å": {"F121": "Zr27 1.91", "F129": "Zr24 1.89", "F109": "Zr21 1.89", "Zr24": "F139 1.89, F129 1.89, F114 2.02, F115 2.12, F140 2.15, F120 2.17", "Zr21": "F109 1.89, F137 1.89, F138 2.05, F110 2.08, F112 2.13, F124 2.15", "Zr23": "F144 1.86, F111 2.04, F113 2.07, F116 2.07, F132 2.08, F123 2.09", "Zr26": "F89 2.03, F69 2.04, F120 2.05, F91 2.05, F67 2.09, F131 2.10, F128 2.11", "F116": "Zr23 2.07, Zr7 2.21"}, "gap_eV": {"r²SCAN+rVV10": 5.34, "HSE06-D3(BJ)": 6.87}, "dipole_e_Å": -0.05, "positions_Å": "Zr21 18.72 9.60 18.00; Zr23 11.12 11.19 16.97; Zr24 13.94 15.61 17.89; Zr26 16.74 14.57 15.05; F109 17.22 10.01 19.06; F116 12.07 10.85 15.17; F121 15.20 10.43 16.27; F129 13.27 13.93 18.42"}, {"state": "ZrF₄(CO)", "formula": "ZrCOF₄", "bonded_neighbours_Å": {"Zr1": "F5 1.90, F3 1.91, F2 1.91, F4 1.91, C6 2.70"}, "bader_charges_e": {"Zr1": 2.75, "F2": -0.7, "F3": -0.7, "F4": -0.7, "F5": -0.69, "C6": 1.2}, "homo_lumo_gap_eV": {"r²SCAN+rVV10": 7.01, "HSE06-D3(BJ)": 8.59}, "positions_Å": "Zr1 8.32 9.17 7.81; F2 9.12 7.70 6.89; F3 6.54 8.86 8.41; F4 9.45 10.02 9.10; F5 8.11 10.49 6.46; C6 8.62 7.30 9.73; O7 8.75 6.52 10.53"}, {"state": "ZrF₄", "formula": "ZrF₄", "bonded_neighbours_Å": {"Zr1": "F5 1.90, F3 1.90, F2 1.90, F4 1.90"}, "bader_charges_e": {"Zr1": 2.75, "F5": -0.69}}]}, "run_times": ["r²SCAN+rVV10 relaxation in our DFT code, with the learned potential PET-MAD choosing the steps, 13 runs (155 to 162 atoms): 52 to 308 s each on 16 vCPUs (AMD EPYC).", "r²SCAN+rVV10 single point in our DFT code, with a search for lower electronic states, 13 runs (155 to 162 atoms): 105 to 234 s each on 16 vCPUs (AMD EPYC).", "search for low forms with the learned potential PET-MAD and D3(BJ), 3 runs (155 to 162 atoms): 2,360 to 3,396 s each on 16 vCPUs (AMD EPYC, Intel Xeon).", "search for low forms with the learned potential PET-MAD and D3(BJ), 3 runs (155 to 160 atoms): 2,904 to 3,748 s each on 32 vCPUs (AMD EPYC).", "rev-vdW-DF2 single point in our DFT code, with a search for lower electronic states, 4 runs (155 to 162 atoms): 51 to 120 s each on 16 vCPUs (AMD EPYC).", "RPBE single point in our DFT code, with a search for lower electronic states, 4 runs (155 to 162 atoms): 42 to 104 s each on 16 vCPUs (AMD EPYC).", "HSE06-D3(BJ) single point in our DFT code, with a search for lower electronic states, 3 runs (155 to 162 atoms): 21 to 24 s each on one H200.", "ωB97M-V single point in our DFT code, with a search for lower electronic states, 2 runs (160 to 162 atoms): 59 to 74 s each on one H200.", "search for a molecule's low forms with the learned potential OrbMol-v2, 3 runs (3 to 7 atoms): 7 to 16 s each on 8 vCPUs (AMD EPYC, Intel Xeon).", "r²SCAN+rVV10 relaxation of a molecule in our DFT code, with the learned potential OrbMol-v2 choosing the steps, 3 runs (2 to 7 atoms): 11 to 43 s each on 16 vCPUs (AMD EPYC).", "r²SCAN+rVV10 single point of a molecule in our DFT code, with a search for lower electronic states, 3 runs (2 to 7 atoms): 36 to 63 s each on 8 vCPUs (AMD EPYC).", "rev-vdW-DF2 single point of a molecule in our DFT code, with a search for lower electronic states, 3 runs (2 to 7 atoms): 18 to 70 s each on 8 vCPUs (AMD EPYC, Intel Xeon).", "RPBE single point of a molecule in our DFT code, with a search for lower electronic states, 3 runs (2 to 7 atoms): 11 to 40 s each on 8 vCPUs (AMD EPYC, Intel Xeon).", "HSE06-D3(BJ) single point of a molecule in our DFT code, with a search for lower electronic states (2 atoms): 18 s on 8 vCPUs (AMD EPYC).", "ωB97M-V single point of a molecule in our DFT code, with a search for lower electronic states (2 atoms): 92 s on 8 vCPUs (AMD EPYC).", "HSE06-D3(BJ) single point in our DFT code, with a search for lower electronic states (155 atoms): 22 s on one H100.", "ωB97M-V single point in our DFT code, with a search for lower electronic states, 2 runs (155 atoms): 62 to 63 s each on one H100.", "HSE06-D3(BJ) single point of a molecule in our DFT code, with a search for lower electronic states, 2 runs (5 to 7 atoms): 8 to 12 s each on one H200.", "ωB97M-V single point of a molecule in our DFT code, with a search for lower electronic states, 2 runs (5 to 7 atoms): 14 s each on one H200.", "r²SCAN+rVV10 single point of the bulk crystal in our DFT code, with a search for lower electronic states (30 atoms): 18 s on 16 vCPUs (AMD EPYC).", "rev-vdW-DF2 single point of the bulk crystal in our DFT code, with a search for lower electronic states (30 atoms): 11 s on 16 vCPUs (AMD EPYC).", "RPBE single point of the bulk crystal in our DFT code, with a search for lower electronic states (30 atoms): 10 s on 16 vCPUs (AMD EPYC).", "HSE06-D3(BJ) single point of the bulk crystal in our DFT code, with a search for lower electronic states (30 atoms): 23 s on one H200.", "ωB97M-V single point of the bulk crystal in our DFT code, with a search for lower electronic states (30 atoms): 36 s on one H200."]}